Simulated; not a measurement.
{"formula": "LaCo2B2", "space_group": "I4/mmm", "property": "orbital make-up of the electronic states", "method": {"name": "r²SCAN, with Löwdin's projections of the states", "program": "our DFT code", "known_error": "In our tests on 61 crystals, our DFT code and VASP agreed within 0.05 eV on a centre and 1 point on a share nine times in ten, but another choice of orbitals often changes a share by 10 to 60% of itself, and typically moves a centre by 0.1 eV, or by 0.3 for an early metal's d and 0.7 for a metal's p."}, "notes": ["Our DFT code projects the states on free atoms' orbitals, made orthogonal by Löwdin's method, and our own script averages over energy, so counts and shares are approximate.", "A shell's centre is the mean energy of the middle 80% of its filled states, over all its element's atoms, and its marks are the means around their 10% and 90% points. Its count includes its share of the bonds, so a formally empty shell has one too.", "Energies are from the Fermi level, and states are counted down to −12 eV, or −17 for La 5d and B 2p. A shell may have gaps between its marks, so its centre is a mean and needn't be a level. Weight in a distant band can pull a mark far out, and the centre too.", "Densities of states are of both spins, and are converged to about 5%, except beside narrow peaks and in dips. Those at the Fermi level are averaged over about 0.1 eV, so beside a steep edge they take in its tail.", "The rest of the states lies in shells that aren't named, such as most elements' outer s, or in no orbital, as between the atoms. Most metals' empty p shells aren't projected on, so their neighbours' counts and shares take in part of that weight.", "The d shell of La is wide enough to take in part of the neighbours' states, so its weight in the filled states and at the Fermi level can be too high.", "The f shell of La is empty in the free atom, so its count is mixed in from other states, and its weight in the filled states and at the Fermi level depends much on the projection."], "caution": "The crystal's structure or ground state is in some doubt; see the notes after the results.", "values": {"filled_shells": {"La 5d": {"electrons_per_atom": 2.1, "centre_eV": -2.91, "lower_mark_eV": -7.8, "upper_mark_eV": -0.4}, "La 4f": {"electrons_per_atom": 0.2, "centre_eV": -2.02, "lower_mark_eV": -5.5, "upper_mark_eV": -0.2}, "Co 3d": {"electrons_per_atom": 7.8, "centre_eV": -2.31, "lower_mark_eV": -4.5, "upper_mark_eV": -0.8}, "B 2p": {"electrons_per_atom": 2.5, "centre_eV": -3.3, "lower_mark_eV": -5.8, "upper_mark_eV": -1.4}}, "states_at_the_fermi_level_per_eV_per_atom": 0.4, "mean_states_per_eV_per_atom_in_ranges_from_the_fermi_level": {"−1.5 to 0 eV": 0.83, "−0.3 to 0 eV": 0.48, "0 to 0.3 eV": 0.33, "0 to 1.5 eV": 0.6}, "shares_at_the_fermi_level_percent": {"Co 3d": 44, "La 5d": 27, "B 2p": 17, "La 4f": 5, "the rest": 7}, "states_at_the_fermi_level_per_eV_per_atom_of_its_element": {"La 5d": 0.54, "La 4f": 0.1, "Co 3d": 0.45, "B 2p": 0.17}}, "structure": {"cell": {"a": 3.58, "c": 10.29}, "sites": [["La", "2a", 0, 0, 0], ["Co", "4d", 0, 0.5, 0.25], ["B", "4e", 0, 0, 0.3306]], "relaxed_in": "r²SCAN", "starting_structure": "a calculated one from the Materials Project"}, "ground_state": {"method": "r²SCAN", "program": "our DFT code", "energy_above_hull_meV_per_atom": 0, "magnetic_order": "none"}, "notes_on_the_results": {"notes": ["Within 1.5 eV of the Fermi level the density of states, per eV and atom and averaged over about 0.1 eV, is highest (1.75) at the lower end of that range. Within 1.5 eV of the Fermi level it is lowest (0.31) at +0.25 eV.", "The remaining notes are on the crystal's structure and ground state.", "Learned potentials relaxed some other structures of this formula and put them higher, and DFT didn't calculate them, so one may still be lower."]}, "run_times": {"this_property": ["Our DFT code, r²SCAN single point with density of states (5 atoms, 11×11×11 k-mesh, 19×19×19 k-mesh for the density of states): 42 s on 4 vCPUs (Intel Xeon)."]}}